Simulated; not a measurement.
{"formula": "Ba3MnTi2O8", "space_group": "P-3m1", "property": "magnetic ordering temperature, exchange couplings and magnons", "method": {"name": "r²SCAN+U (U = 1.7 eV on Mn and 1.4 eV on Ti) fit to collinear orders' energies, with a classical Monte Carlo", "program": "The DFT code and UppASD 6.0.2", "known_error": "On oxides and fluorides with a U it was mostly too low, and came within a quarter of the measured ordering temperature for 7 of 9 in our first test but only 1 of 11 in a second, where it gave 0.1 to 2 times the measured one, and it was far too high for a ferromagnetic iodide."}, "notes": ["These values belong to the calculated collinear order, which may well not be the real one, and another order would have others.", "The couplings are from the energies of collinear orders, with the relaxed crystal held. 6 runs were made, in cells of up to 28 atoms. The k-meshes have 24 to 36 points.", "The model leaves out anisotropy, which can hold a collinear order against a small gain.", "The Curie–Weiss temperature is much rougher than an ordering temperature, and can have the wrong sign where couplings compete.", "A coupling's neighbours are the number of such pairs that an atom of its first site has, on average.", "With the same couplings, quantum spins S would have mean-field and Curie–Weiss temperatures (S + 1)/S times as large as these classical ones.", "With a U the couplings and magnons may still be too strong. Classical spins order too low, which can hide that in the temperature.", "The remaining notes are on the crystal's structure and ground state.", "In our tests on oxides of divalent Mn or Ni, the gap in r²SCAN with a U was mostly too narrow, by up to 1.8 eV.", "r²SCAN+U can choose the wrong magnetic order, or give one to a crystal that really has none."], "caution": "The crystal's structure or ground state is in some doubt; see the notes after the results.", "values": {"curie_temperature_K": null, "mean_field_temperature_K": null, "curie_weiss_temperature_K": 3.1, "model_keeps_the_order": false, "magnon_bandwidth_meV": null, "mean_spins_with_what_they_induce_μB": {"Mn": 5.0}, "chief_couplings": [{"pair": "Mn–Mn", "distance_Å": 5.85, "neighbours": 6, "J_meV": 0.14}, {"pair": "Mn–Mn", "distance_Å": 7.49, "neighbours": 2, "J_meV": -0.02}]}, "structure": {"cell": {"a": 5.853, "c": 7.489}, "sites": [["Ba", "1a", 0, 0, 0], ["Ba", "2d", "1/3", "2/3", 0.3501], ["Mn", "1b", 0, 0, 0.5], ["Ti", "2d", "1/3", "2/3", 0.784], ["O", "2d", "1/3", "2/3", 0.0214], ["O", "6i", 0.1683, 0.8317, 0.6849]], "relaxed_in": "r²SCAN+U (U = 1.7 eV on Mn and 1.4 eV on Ti)", "starting_structure": "a calculated one from the Alexandria database"}, "ground_state": {"method": "r²SCAN+U", "program": "dft", "energy_above_hull_meV_per_atom": 25, "magnetic_order": "ferromagnetic", "kind_of_order_is_decided_in_this_method": false}, "notes_on_the_results": {"notes": ["They are fitted to E = −Σ J e·e over pairs of unit vectors, so a positive J favours parallel spins. There are 2 couplings, out to 7.5 Å, which take in those of longer bonds. The fit misses the energies by 0.01 meV per spin, where those energies span 0.59 meV per spin.", "All of one atom's couplings add up to: Mn +0.80 meV.", "Cooled in UppASD, the model ends in another collinear order, 0.04 meV per spin below this order. That gain is 8.4% of the cooled state's energy. In that state the Mn–Mn pairs at 7.49 Å that are parallel in this order have a mean cosine of −1.00.", "In a classical Monte Carlo (UppASD) the cooled state orders at 2.2 K, against 3.4 K in mean field. Since that state isn't the collinear order that was calculated, neither of its temperatures is given as a value.", "The remaining notes are on the crystal's structure and ground state.", "The magnetic order is undecided, since the lowest states are too close to rank with confidence.", "The gap depends on the order: in r²SCAN+U and on the same k-points, another state, with opposed spins and no net moment, has a gap that is 0.05 eV wider."]}, "run_times": {"this_property": ["r²SCAN+U single point, 4 runs (28 atoms, 24 k-points, spin-polarised): 9 to 14 s each on 16 vCPUs (AMD EPYC), summing to 46 s.", "r²SCAN+U single point, 2 runs (28 atoms, 36 k-points, spin-polarised): 22 to 24 s each on 4 vCPUs (AMD EPYC).", "UppASD, classical Heisenberg Monte Carlo temperature scan with the model's ground state (1 spin and 4 couplings per cell, supercells of some thousands of spins): 20 s on 16 vCPUs (Intel Xeon).", "Together these used 21 vCPU-minutes."]}}